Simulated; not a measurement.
{"formula": "Pr4As3", "space_group": "I-43d", "property": "electric field gradients and quadrupole couplings", "method": {"name": "r²SCAN+rVV10", "program": "our DFT code", "known_error": "In our tests on 74 crystals, 83 quadrupole couplings of various elements lay typically 10% from the measured ones, and within 25% four times in five, though small ones can be far off."}, "notes": ["The gradients are for atoms at rest. Vzz is the tensor's principal value of largest size. A coupling is the size of eQVzz/h, for the isotope's tabulated quadrupole moment Q (Stone, IAEA, INDC(NDS)-0833, 2021).", "In our tests on five metals of lanthanides with 4f in the core, each relaxed in both codes, our DFT code's and VASP's gradients at atoms other than the lanthanide and Pt differed by up to a quarter, and small ones and their asymmetries by more.", "Any hyperfine field from the 4f moments of Pr is left out.", "The remaining notes are on the crystal's structure and ground state.", "Pr is calculated as trivalent, with its 4f electrons held in the core, so their moment and levels are left out. Its PAW file is pslibrary's, regenerated with an added f projector that was set by agreement with VASP."], "structure": {"cell": {"a": 9.065}, "sites": [["Pr", "16c", 0.0665, 0.0665, 0.0665], ["As", "12a", 0.375, 0, 0.25]], "relaxed_in": "r²SCAN+rVV10", "starting_structure": "a calculated one from the Materials Project"}, "values": {"sites": {"Pr": {"Vzz_1e21_V_per_m2": null}, "As": {"Vzz_1e21_V_per_m2": 5.92, "asymmetry": 0.0, "Vzz_axis": "along ⟨100⟩", "isotope": "75As", "quadrupole_coupling_size_MHz": 44.5, "highest_NQR_line_MHz": 22.3}}}, "ground_state": {"method": "r²SCAN+rVV10", "program": "our DFT code", "energy_above_hull_meV_per_atom": 33, "magnetic_order_without_4f_moments": "none"}, "notes_on_the_results": {"notes": ["In 10²¹ V/m², Vzz comes out as −5.11 (asymmetry 0.00) at Pr. That isn't given as a value, since the 4f electrons are frozen as a round shell, which leaves out their own gradient.", "Among the atoms of As, Vzz lies along 3 different directions.", "By Löwdin's projections, As's p orbital along the axis of Vzz holds 1.29 electrons, and the two across it 1.30 each on average. These counts move charge from anions to cations, so they compare only between sites with like neighbours, and to about 0.03 electron. In our tests an imbalance of under 0.2 electron followed the gradient poorly."]}, "run_times": {"this_property": ["Our DFT code, r²SCAN+rVV10 single point with electric field gradients (14 atoms, 8×8×8 k-mesh): 17 s on 16 vCPUs (AMD EPYC).", "Our DFT code, r²SCAN+rVV10 single point with electric field gradients (14 atoms, 7×7×7 k-mesh): 38 s on 4 vCPUs (AMD EPYC).", "Our DFT code, r²SCAN+rVV10 single point (14 atoms, 7×7×7 k-mesh): 55 s on 4 vCPUs (AMD EPYC).", "Together these used 11 vCPU-minutes."]}}